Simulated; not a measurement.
{"formula": "Be2AmSi2O7", "space_group": "Pmn2_1", "property": "refractive index and optical absorption", "method": {"name": "r²SCAN by independent particles, moved to HSE06's gap, without excitons, local fields, phonons or spin–orbit coupling", "program": "dft", "known_error": "In our test on PbTe, whose gap spin–orbit coupling nearly closes, this method falsely made it a solar cell of 28% efficiency."}, "notes": ["The onsets share the error of HSE06's gap. We have no test on such magnets, and in our tests on four magnetic dioxides of actinides HSE06 missed the measured gap by 0.3 eV on average.", "The remaining notes are on the crystal's structure and ground state.", "Nearly all the compounds of Am from which the hull is built are copies of like elements' compounds, so a missing competing phase is likelier than usual.", "A partly filled 5f shell has several states in r²SCAN, and a calculation can end in one that is up to 0.1 eV per atom above the lowest, with another gap and another ranking of the magnetic orders. In our tests against measurement, r²SCAN bound trivalent americium too weakly, by about 0.8 eV for each Am atom, and tetravalent by 0.4. So it can make americium divalent where it really isn't.", "The ground state's moments on americium are the spins alone, without the orbital moments that spin–orbit coupling brings. In trivalent americium, the usual kind, the orbital moment cancels the spin, so americium may really have no moment.", "r²SCAN puts the filled 5f levels of americium too high and the empty ones too low, so the real gap may be much wider than r²SCAN's, as it was by 1.5 to 2 eV in our tests of three dioxides.", "With spin–orbit coupling a gap in r²SCAN is usually too narrow, so it needn't be nearer the real one than the gap without.", "r²SCAN can choose the wrong magnetic order, or give one to a crystal that really has none."], "caution": "Some of these results are doubtful; see the notes after them.", "values": {"refractive_index_at_long_wavelengths": 1.77, "electronic_permittivity": 3.12, "refractive_index_at_589_nm": 1.8, "refractive_index_at_589_nm_by_polarisation": {"along a": 1.78, "along b": 1.8, "along c": 1.8}, "birefringence_at_long_wavelengths": 0.016, "birefringence_at_589_nm": 0.019, "abbe_number": null, "onset_of_direct_absorption_at_1_per_μm_eV": 4.11, "onset_above_band_gap_eV": 1.39, "onset_of_direct_absorption_at_10_per_μm_eV": 4.31, "direct_absorption_at_589_nm_per_μm": 0, "efficiency_of_an_ideal_solar_cell_0.5_μm_thick_by_direct_absorption_percent": 1.0}, "structure": {"cell": {"a": 11.515, "b": 4.83, "c": 4.601}, "sites": [["Be", "4b", 0.2496, 0.1681, 0], ["Am", "2a", 0, 0.8076, 0.0031], ["Si", "4b", 0.1272, 0.328, 0.5125], ["O", "2a", 0, 0.212, 0.3958], ["O", "4b", 0.1311, 0.2754, 0.8581], ["O", "4b", 0.1348, 0.6528, 0.4348], ["O", "4b", 0.2272, 0.1411, 0.3548]], "relaxed_in": "r²SCAN", "starting_structure": "a guess, made by putting other elements into another crystal's structure, with its cell estimated from like compounds, by learned potentials and a fit to DFT's volumes"}, "ground_state": {"method": "r²SCAN", "program": "dft", "energy_above_hull_meV_per_atom": 12, "magnetic_order": "ferromagnetic", "kind_of_order_is_decided_in_this_method": false}, "notes_on_the_results": {"notes": ["Spin–orbit coupling takes much of r²SCAN's gap, so this spectrum, which lacks it, may be far from the real one.", "Every transition is moved up by 1.45 eV, which makes the least direct gap 2.72 eV, as in HSE06. That is also its band gap.", "The transition across r²SCAN's least direct gap, at Γ, is forbidden or nearly so: its Kane energy 2|p|²/m is under 0.01 eV. No transition at that point up to 3.0 eV higher has a mean Kane energy of 1 eV.", "Direct absorption that is under 1 per μm, but can still matter in a thick piece, begins at the least direct gap of 2.72 eV.", "Some polarisation reaches 1 per μm at 4.05 eV, and at 4.15 eV all of them do, a spread of 0.10 eV. By axis, it is first reached at 4.15 eV along a, 4.05 eV along b and 4.11 eV along c.", "Up to 10 eV, the mean ε₂, smoothed by 0.1 eV, has a peak of 1.6 at 4.7 eV.", "The mean index rises by 0.0249 from 656 to 486 nm, for an Abbe number of 32.0, which doesn't count, since the crystal absorbs at or near those wavelengths.", "Sunlight (AM1.5G) offers 3.8 mA/cm² above the band gap of 2.72 eV, of which a film 500 nm thick on a mirror, with no reflection at its front, absorbs 0.5. With only the radiative loss of a perfect absorber with that gap, a film's efficiency would be 1.0%. That is as uncertain as the absorption near the edge.", "The shift exceeds the gap that it corrects, so the strength of the absorption near the edge is uncertain. Where that absorption is strong, the index is uncertain too, even at long wavelengths. In a magnet one shift for all transitions is crude, and those within an ion's own shell, which colour many such crystals, are missing. If p, d or f levels of Am form a band edge, spin–orbit coupling mixes them, which can brighten a weak or forbidden transition, though not one that parity forbids, and can shrink the spread between polarisations. r²SCAN misplaces the f levels of Am, so the transitions from or to them are unreliable.", "Spin–orbit coupling, which is left out, narrows the band gap by an estimated 0.70 eV, and may move the onsets by as much. The absorption at 589 nm could then be much stronger. A solar cell's efficiency could be far from this one.", "The remaining notes are on the crystal's structure and ground state.", "The magnetic order is undecided, since the lowest states are too close to rank with confidence.", "The gap depends on the order: in r²SCAN and on the same k-points, another state, with opposed spins and no net moment, has a gap that is 0.20 eV wider."]}, "run_times": {"this_property": ["HSE06 single point with band energies (24 atoms, 36 k-points, bands at 5 k-points, spin-polarised): 5.1 min on 16 vCPUs (Intel Xeon).", "PBEsol+U single point (24 atoms, 12 k-points, spin-polarised): 20 s on 4 vCPUs (Intel Xeon).", "HSE06 single point (24 atoms, 36 k-points, spin-polarised): 2.4 min on 16 vCPUs (Intel Xeon).", "r²SCAN single point with independent-particle optics, 2 runs (24 atoms, 168 k-points, spin-polarised): 1.7 min (1 k-point for the optics, 54 empty bands) and 4.9 min (85 empty bands, k·p interpolation between the k-points) on 16 vCPUs.", "Together these used 3.8 vCPU-hours."]}}